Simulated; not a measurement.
{"material": "A free film of polar orthorhombic (Pca2₁) Hf0.5Zr0.5O2 with (010) faces, 6 layers of cations thick, at +1.5% biaxial strain, bare", "series": ["A free film of polar orthorhombic (Pca2₁) Hf0.5Zr0.5O2 with (010) faces, 6 layers of cations thick, bare. What changes is the strain.", "A free film of a compound in the phase polar orthorhombic (Pca2₁) with (010) faces, 6 layers of cations thick, at +1.5% biaxial strain, bare. What changes is the compound.", "A free film of Hf0.5Zr0.5O2 with faces that come from the fluorite cube's {100}, 6 layers of cations thick, at +1.5% biaxial strain, bare. What changes is the phase and its face."], "method": "Plane-wave PAW DFT in VASP 6.6.1, with static nuclei and a 600 eV cutoff, on a neutral periodic film of Zr6Hf6O24 with 14 Å of vacuum and a dipole correction. It was cut from the crystal's r²SCAN+rVV10 structure (indexed on a cell of 5.248, 5.039 and 5.061 Å at 90.0°, 90.2° and 90.0°), with a face of 5.137 × 5.327 Å at 90.2°. Hf and Zr fill alternate planes, which cross the film. Energies are on a 2×2 k-mesh that is shifted off Γ. Levels are on a 2×2 one with Γ, which can miss a band's edge, and so are HSE06's energies, as differences from r²SCAN+rVV10's. One-shot HSE06 is HSE06's energy and levels on r²SCAN+rVV10's orbitals, without self-consistency. There is no vibrational energy, substrate or electrode. The learned potential PET-MAD, with an electrostatic term of ours, relaxed 192 arrangements of a face on 1 cut between the layers of cations, with the inside held, and then 27 whole films. It also relaxed 52 starts made from the forms that like films take at another thickness or strain, in a smaller cell or in a like compound, or from its own with Hf and Zr exchanged. With steps from PET-MAD, r²SCAN+rVV10 relaxed 7 structures, and this is the lowest that keeps the phase. The others ended -0.05, +0.13, -0.33, -0.55, -0.88 and -1.00 eV from it. No larger cell was searched, and no other phase unless this film or a like one fell into it. Every atom was free, with no symmetry. The other functionals' values are single points on that structure and on its crystal's. Quantum ESPRESSO's are from its version 7.5, on PseudoDojo's norm-conserving files at 90 Ry. By our own marks, a film keeps its phase if at most a twentieth of its middle layers' bonds break, as few are new, and as vectors they lie within 0.35 Å of the crystal's on average. A bond that moves by over 1.2 Å counts as broken.", "known_errors": ["r²SCAN+rVV10's bare surface energies, as means over Wulff shapes, against 17 measured on oxides, nearly all by calorimetry on powders: 28% off on average (our mark is 25%), and 7 are too large in size; the changes between them are 79% off (mark 50%), and 37 of 49 go the right way. This missed our marks. The measurements disagree too: monoclinic ZrO2 has 3.45 J/m² by its heat of solution (Radha et al., 2009), and 1.93 by that of adsorbing water (Drazin and Castro, 2015).", "r²SCAN+rVV10's shifts of the outer atoms, against 18 from diffraction on TiO2, Al2O3, MgO and ZnO: 64% off on average (our mark is 40%), and 12 are too large in size; 16 of 18 have the right sign. This missed our marks.", "The crystals' ionisation energies in HSE06, one-shot or self-consistent, against 9 from photoemission on oxides and GaN: 7% off on average (our mark is 10%), and 3 are too large in size; the changes between them are 71% off (mark 50%), and 24 of 27 go the right way. This missed our marks.", "A search with twice the effort, from another seed, found a lower form, by over 0.02 J/m², in 0 of 40 bare films that keep their phase. The largest gain was 0.00 J/m², or 0% of their mean surface energy.", "The records give the forms so found, but a film with no such start may have missed as much.", "In PBEsol, Quantum ESPRESSO's energies for each area differ from VASP's by 1.1% on average, in 82 of our bare films.", "On average over the 306 of our bare Hf0.5Zr0.5O2 films that had both, one-shot HSE06 differs from self-consistent HSE06 by 0.2% in the energy for each area, +0.05 eV (+0.6%) in the ionisation energy and +0.13 eV (+2.4%) in the gap."], "doubts": ["Some of these results are doubtful; see the notes after them."], "thickness_at_the_crystal's_density_nm": 1.5, "r²SCAN+rVV10_phase": "Of the 40 bonds that its middle has as cut, it has broken 0, and it has made 0 new. As vectors they lie 0.08 Å from the crystal's. The coordination there is 6.8. So it keeps its phase. It is only metastable, as another film that was found lies 1.00 eV a cell (83 meV per cation) lower in r²SCAN+rVV10, at the same lattice. Of the 44 bonds that that one's middle has as cut, it has broken 8, and it has made 3 new. As vectors they lie 0.84 Å from the crystal's. The coordination there is 6.6. So it has left its phase, as it was cut. Of the compound's crystals that we calculated, each turned and strained to fit, the nearest to its middle is monoclinic (P2₁/c), with the atoms a root-mean-square 0.07 Å off, and the next is non-polar orthorhombic (Pbcn), at 0.39 Å.", "energies": {"about": "The film's energy over that of its crystal under the same strain, for the area of its two faces, so it's their mean.", "surface_energy_J_per_m2": {"r²SCAN+rVV10": 2.114, "r²SCAN": 1.882, "PBEsol": 1.721, "LDA": 1.929, "one-shot HSE06": 1.757, "HSE06": 1.753, "PBEsol in Quantum ESPRESSO": 1.729, "spread_as_percent_of_the_main_value": 19}, "the_compound's_usual_phase": "monoclinic (P2₁/c)", "the_film's_energy_over_that_phase's_crystal_meV_per_cation": {"r²SCAN+rVV10": 659.2, "r²SCAN": 602.4, "PBEsol": 566.2, "LDA": 633.3, "one-shot HSE06": 584.5, "HSE06": 583.7}, "its_own_crystal's_part_of_that_meV_per_cation": {"r²SCAN+rVV10": 57.3, "r²SCAN": 66.6, "PBEsol": 76.2, "LDA": 84.2, "one-shot HSE06": 84.4, "HSE06": 84.8}}, "r²SCAN+rVV10_stress": {"about": "The film's stress beyond its crystal's, as the mean of its two faces. It's positive where a face would shrink, and x is along the cell's first axis.", "surface_stress_N_per_m": {"xx": -2.62, "yy": 1.0, "xy": -0.05}, "the_crystal's_own_GPa": {"xx": 5.98, "yy": 5.53, "xy": 0.01}}, "r²SCAN+rVV10_polarisation": {"cations'_mean_shift_against_the_anions_along_x_y_and_the_normal_A": {"in_the_crystal": [-0.274, 0.015, 0.0], "in_the_film's_middle": [-0.294, 0.012, 0.0]}, "about_that_shift": "The film's is the crystal's, plus the mean change in each middle cation's offset from the centre of the 8 anions that are its nearest in the unstrained crystal.", "that_shift_in_the_middle_along_the_crystal's_as_percent_of_it": 107}, "levels_eV": {"the_top's_vacuum_over_the_bottom's": {"r²SCAN+rVV10": 0.0, "r²SCAN": 0.0, "PBEsol": 0.0, "LDA": 0.0, "HSE06": 0.0}, "about_the_edges": "Against the vacuum beside each face. The film's own edges are its last filled and first empty levels, wherever in the film they lie. The crystal's edges are those of the bulk, placed by the mean potential at the middle layers' cations, so they leave out surface states and confinement.", "the_film's_own_edges": {"r²SCAN+rVV10": {"top": {"ionisation_energy": 7.4, "electron_affinity": 3.32}, "bottom": {"ionisation_energy": 7.4, "electron_affinity": 3.32}, "gap": 4.08}, "one-shot HSE06": {"top": {"ionisation_energy": 8.14, "electron_affinity": 2.9}, "bottom": {"ionisation_energy": 8.14, "electron_affinity": 2.89}, "gap": 5.25}, "HSE06": {"top": {"ionisation_energy": 8.12, "electron_affinity": 2.98}, "bottom": {"ionisation_energy": 8.12, "electron_affinity": 2.98}, "gap": 5.14}}, "the_crystal's_edges": {"r²SCAN+rVV10": {"top": {"ionisation_energy": 7.83, "electron_affinity": 3.34}, "bottom": {"ionisation_energy": 7.83, "electron_affinity": 3.34}, "gap": 4.49}, "one-shot HSE06": {"top": {"ionisation_energy": 8.58, "electron_affinity": 2.84}, "bottom": {"ionisation_energy": 8.58, "electron_affinity": 2.84}, "gap": 5.74}, "HSE06": {"top": {"ionisation_energy": 8.59, "electron_affinity": 2.95}, "bottom": {"ionisation_energy": 8.58, "electron_affinity": 2.95}, "gap": 5.63}}}, "r²SCAN+rVV10_structure": {"about": "Coordinations are Hoppe's effective ones, with their weighted bond lengths. An anion's charge is Bader's, with its hydrogens'. A face's anions are those down to 1.2 Å under its outer layer of cations.", "space_group_within_0.05_A": "Pc", "its_cut_leaves_two_like_faces": true, "the_crystal": {"coordination": 6.7, "bond_A": 2.147, "bader_charge_e": 2.67, "anions": ["4 O on 3 cations at 2.12 Å, -1.33 e", "4 O on 4 cations at 2.20 Å, -1.35 e"]}, "layers_of_cations_from_the_top": {"coordination": [5.2, 6.8, 6.8, 6.8, 6.8, 5.2], "bond_A": [2.08, 2.148, 2.155, 2.155, 2.148, 2.08], "bader_charge_e": [2.57, 2.66, 2.68, 2.68, 2.66, 2.57]}, "spacings_between_them_A": [2.222, 2.679, 2.292, 2.679, 2.222], "their_changes_from_the_crystal's_percent": [-4.2, 0.4, -1.1, 0.4, -4.2], "each_face's_anions_and_any_foreign_ones_inside": {"top": ["2 O on 2 cations at 1.98 Å, -1.22 e", "2 O on 4 cations at 2.24 Å, -1.37 e"], "bottom": ["2 O on 2 cations at 1.98 Å, -1.22 e", "2 O on 4 cations at 2.24 Å, -1.37 e"]}, "cell_A": [[5.137, 0.0, 0.0], [-0.019, 5.327, 0.0], [0.0, 0.0, 28.1]], "fractional_positions": {"O": "0.4021 0.8264 0.7511; 0.9031 0.6578 0.7506; 0.9799 0.2292 0.6870; 0.4756 0.2725 0.6869; 0.9914 0.7543 0.6647; 0.4883 0.7477 0.6646; 0.6049 0.1267 0.6023; 0.1088 0.3678 0.6017; 0.1162 0.8712 0.5748; 0.6127 0.6234 0.5741; 0.9912 0.2364 0.5077; 0.4874 0.2663 0.5077; 0.9912 0.7364 0.4923; 0.4874 0.7663 0.4923; 0.6127 0.1233 0.4259; 0.1162 0.3711 0.4252; 0.1089 0.8677 0.3983; 0.6049 0.6265 0.3977; 0.4883 0.2476 0.3354; 0.9914 0.2541 0.3353; 0.4756 0.7723 0.3130; 0.9799 0.7290 0.3130; 0.9030 0.1574 0.2494; 0.4020 0.3263 0.2489", "Zr": "0.7218 0.9273 0.7169; 0.7344 0.4546 0.6359; 0.7428 0.9638 0.5409; 0.7428 0.4638 0.4591; 0.7344 0.9545 0.3641; 0.7218 0.4270 0.2831", "Hf": "0.2203 0.5646 0.7135; 0.2359 0.0458 0.6363; 0.2429 0.5394 0.5407; 0.2429 0.0393 0.4593; 0.2359 0.5456 0.3637; 0.2203 0.0644 0.2865"}}, "notes_on_the_results": {"doubts": ["Any faces with which it leaves its phase are passed over, so its faces needn't be those that it has at other thicknesses.", "No barrier towards the lower film was calculated, so this one may only rest on a shoulder on the way there."]}, "run_times": ["a search of the faces with the learned potential PET-MAD, 2 runs (36 atoms): 131 to 153 s each on 16 vCPUs (AMD EPYC).", "relaxations with the learned potential PET-MAD, 7 runs (36 atoms): 43 to 71 s each on 8 vCPUs (AMD EPYC, Intel Xeon).", "a film's PBEsol single point in Quantum ESPRESSO (36 atoms): 379 s on 16 vCPUs (AMD EPYC).", "a crystal's PBEsol single point in Quantum ESPRESSO, 2 runs (12 atoms): 49 to 55 s each on 8 vCPUs (AMD EPYC)."]}